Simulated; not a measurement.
{"formula": "MgGe(SO4)3", "space_group": "R3c", "property": "Pockels effect", "method": {"name": "r²SCAN perturbation theory for χ⁽²⁾, the Raman tensors, the Born charges and the vibrations at Γ, in a clamped cell at 0 K and at low optical frequency", "program": "The DFT code, with our own scripts for combining those by Veithen, Gonze and Ghosez's formula", "known_error": "In our tests on ten bulk crystals with gaps over 1.5 eV in r²SCAN, a main entry was typically 16% from the measured one and 0.6 to 1.3 times it, but three or four times off against films of AlN and GaN, and other entries were rougher."}, "notes": ["r is in Voigt's notation, with x along a and z along c. Symmetry gives the entries that aren't listed, and all change sign in the inverted crystal.", "Each largest value is over all polarisations of the light and directions of the field. The field's sense, which isn't given, is the one that makes r positive, and its parts' signs follow that.", "A field E changes the refractive index n by −n³rE/2.", "The remaining notes are on the crystal's structure and ground state.", "The gap in r²SCAN is typically 20 to 30% too narrow, by our tests."], "caution": "The crystal's structure or ground state is in some doubt; see the notes after the results.", "structure": {"cell": {"a": 8.139, "c": 22.682}, "sites": [["Mg", "6a", 0, 0, 0.0018], ["Ge", "6a", 0, 0, 0.2024], ["S", "18b", 0.0625, 0.3688, 0.2724], ["O", "18b", 0.0537, 0.2137, 0.5592], ["O", "18b", 0.0902, 0.207, 0.2543], ["O", "18b", 0.1009, 0.463, 0.6242], ["O", "18b", 0.1988, 0.4431, 0.3247]], "relaxed_in": "r²SCAN", "starting_structure": "a calculated one from the Materials Project"}, "values": {"largest_r_pm_per_V": 0.66, "largest_n3r_pm_per_V": 2.65, "largest_n3r_over_the_permittivity_along_the_field_pm_per_V": 0.42, "of_the_largest_r": {"light_polarised": "at θ = 44° from z and φ = −30° from x", "field": "at θ = 68° from z and φ = −30° from x", "electrons_part_pm_per_V": 0.33, "ions_part_pm_per_V": 0.34, "clamped_permittivity_along_the_field": 6.23}, "r_pm_per_V": {"r33": -0.54, "r51": -0.52, "r22": -0.21, "r13": 0.07}, "electrons_parts_pm_per_V": {"r33": -0.45, "r51": -0.09, "r22": -0.3, "r13": -0.1}, "ions_parts_pm_per_V": {"r33": -0.09, "r51": -0.42, "r22": 0.09, "r13": 0.16}, "refractive_indices_for_light_polarised": {"across c": 1.581, "along c": 1.588}}, "ground_state": {"method": "r²SCAN", "program": "dft", "energy_above_hull_meV_per_atom": 3, "magnetic_order": "none"}, "notes_on_the_results": {"notes": ["The electrons' response keeps r²SCAN's own gap, which is about 3.6 eV on its k-mesh, though a mesh can miss the band edges. The cell is clamped, as above its acoustic resonances, so the part that a piezoelectric strain adds is left out.", "The product n³r is largest for about the same light and field as r.", "The ratio of n³r to the clamped permittivity along the field is largest for about the same light and field as r.", "The remaining notes are on the crystal's structure and ground state.", "The crystal's relaxation moved far from the starting structure."]}, "run_times": {"this_property": ["r²SCAN DFPT Raman tensors and χ⁽²⁾ with their ground state (34 atoms, 2×2×2 k-mesh, 3×3×3 k-mesh for the density and further k-points of its own for the field's response): 95 s on 16 vCPUs (Intel Xeon).", "r²SCAN DFPT Γ-point phonons, permittivity and Born charges with their ground state (34 atoms, 25 k-points, further k-points of its own for the field's response): 91 s on 16 vCPUs (AMD EPYC).", "Together these used 50 vCPU-minutes."]}}